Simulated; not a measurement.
{"property": "core-level binding energies and their shifts (XPS)", "surface": "hydroxylated monoclinic HfO₂(-111), with 2.3 terminal OH and 2.3 bridging OH per nm²", "species": "What this step leaves on the surface.", "step": "Later ligand exchange, on hydroxylated monoclinic HfO₂(-111), with 2.3 terminal OH and 2.3 bridging OH per nm²: first ZnEt₂ binds at O–H and loses Et as C₂H₆; and in this step the grafted group loses Et as C₂H₆ to another O–H", "equation": "O–H* + O–ZnEt* → (O)₂Zn* + C₂H₆", "notation": "A star marks what is bound to the surface. The atoms before a grafted atom count the surface's hydrogens that its ligands have taken, and it may be bonded to more. Et is ethyl.", "molecules": ["ZnEt₂, diethylzinc (DEZ)", "C₂H₆, ethane"], "structure_from": "r²SCAN+rVV10 in our DFT code relaxed it, after a search with a learned potential. In that functional the step's energy is +1.15 eV, where a negative one is downhill. That doesn't show that the step occurs, and the product may have lower forms.", "series": ["Core levels after a step on several surfaces: first ZnEt₂ binds at X–H and loses Et as C₂H₆; and in this step the grafted group loses Et as C₂H₆ to another X–H, changing the surface", "Core levels after a step on hydroxylated monoclinic HfO₂(-111), with 2.3 terminal OH and 2.3 bridging OH per nm²: ZnEt₂ loses one Et after another, the first as it arrives from the gas, changing the number of ligands already lost"], "slab": "The slab was cut from the bulk crystal, with 3 trilayers, of which the lowest is held. Water was split on it, at places that were sought with the learned potential PET-MAD and ranked in r²SCAN+rVV10. Its back has the same ending, which is held too. Here its cell has 78 O, 36 Hf, 10 H and Zn in all, on 1.31 nm², which makes 0.76 of the added species per nm². A terminal OH can lean over to bridge two Hf at almost no change of energy, so an adsorbate can move it. On the like face of ZrO₂ every OH is bridging.", "definition": "A binding energy is the energy that takes one electron out of that atom's core shell, with the other electrons relaxed and the nuclei held, as in the main line of an X-ray photoelectron spectrum (XPS). It counts from the clean face's vacuum level, with the substrate's own lines held where they are on the clean face, as spectra are aligned in practice. A measured spectrum counts from the sample's Fermi level, and so lies several eV lower, so it's the distances between the lines here, the substrate's included, that compare with one. A shift is this line less the other, so that a positive one is a higher binding energy. Its initial-state part is the change in the depth of the shell's Kohn–Sham level without a hole, and its final-state part is the rest, which is negative where the hole is better screened. Satellites, multiplets and vibrations are left out.", "method": "Plane-wave PAW DFT in VASP 6.6.1, in r²SCAN, HSE06 and PBEsol, all on that one structure, with a cutoff of 450 eV, real-space projectors, Gaussian smearing of 0.05 eV, the Γ point, and the Coulomb kernel cut off across the vacuum. The PAW files are O, Hf_sv_GW, H and Zn. Each energy is the difference of two self-consistent total energies, with and without the hole (ΔSCF). The hole is spherical and has no spin, and the rest of the core is frozen. The runs have no spin. The electron leaves the slab. Our own classical correction turns the thin slab, with a hole in every cell, into a thick solid with one hole. It treats the hole as a charge in a layered dielectric (after Komsa and Pasquarello, Phys. Rev. Lett. 110, 095505, 2013), whose permittivity is the slab's own answer to a field in r²SCAN. With a hole the bands' fillings are held, with few or no empty bands, so VASP's warnings of too few bands and of their order are expected. The energy is minimised until a step gains under 3 meV, or for at most 16 steps (twice, if those still gain over 30), in PBEsol from the ground state's orbitals, and then in each other functional from the last one's. That aims at the state which grows out of the ground state, though where the hole pulls an empty level down, electrons can drift into it. Charges are Bader's, from critic2, and count the hole's own. They're only a rough guide to a shift, since a hole makes its atom's basin swell, and the border between two atoms of one element moves easily. So a species' gain of Bader electrons overstates what the hole draws from the slab, most of all where its atom is bonded to the surface. A bond here is a distance within about 0.4 Å of the sum of two covalent radii.", "scale": "The calculation gives only differences, so each functional is made to match one measured line of each element, which no shift depends on: Zn 2p3/2 at 1021.8 eV from the Fermi level in zinc (as given by the X-Ray Data Booklet), with HSE06 made to match r²SCAN on ZnMe2 gas instead; O 1s at 539.9 eV in H2O gas (as given by Ozaki et al., 2016); Hf 4f7/2 at 14.2 eV from the Fermi level in hafnium (as given by the X-Ray Data Booklet), with HSE06 made to match r²SCAN on HfCl4 gas instead. ", "known_errors": "Our lab check was on OH, water and small molecules on oxides, half of them on TiO₂. r²SCAN missed 14 measured shifts between two lines of one element in one sample by 0.30 eV on average, or 11% of their mean size (HSE06 by 0.31 eV and PBEsol by 0.29 eV), and by 1.1 at most, and had the right sign in 14 of the 14 of 0.2 eV or more. It missed 4 distances between lines of unlike elements by 0.34 eV on average, or 0.16% (HSE06 by 0.26 eV and PBEsol by 0.53 eV), and by 0.5 at most. That met our own marks. It had no case like this one, with such a species on this sort of substrate, so these values' errors may be larger. The scale of Zn and Hf is set in a metallic crystal, and carries over to other materials less well. On such scales r²SCAN's binding energies of gases were off from measurements by -0.1 to +0.1 eV for Sn, -1.2 to -0.3 eV for Ti, -1.1 to -0.3 eV for Cr, +0.3 to +0.4 eV for Fe and +0.2 to +0.9 eV for Co (at most 0.3%), and no other element was tested. A distance between such a line and another element's has that error too, and shifts between like compounds should be surer. On the molecules by which we chose the PAW files, r²SCAN's shifts differed on average from those of all-electron PySCF, whose whole core relaxes, by 0.14 eV for Zn (6%; 3 molecules; 0.29 eV in the final-state part alone), 0.03 eV for O (2%; 8 molecules; 0.05 eV in the final-state part alone) and 0.04 eV for Hf (2%; 3 molecules; 0.25 eV in the final-state part alone). In tests on a few insulators and semiconductors, a line moved by 0.03 eV on average and 0.16 at most with the holes twice as far apart, at the same coverage (21 holes, in PBEsol); by 0.03 eV on average and 0.10 at most with a thicker slab (9 holes, in PBEsol); by 0.01 eV on average and 0.08 at most with a finer k-mesh (15 holes, in PBEsol); by 0.03 eV on average and 0.13 at most with a cutoff of 600 eV and exact projectors (9 holes, in r²SCAN). Between our thin slabs of one compound, the distance of the substrate's own lines from each other varies by up to about 0.4 eV (0.7 in SrTiO₃). No shift of a surface species from a free molecule was checked against measurements, and such a one also has the error of the face's vacuum level. The lines are for this coverage, and include the field of the species in the other cells. In three PBEsol tests outside metals, a quarter of the coverage moved a line by 0.14 to 0.37 eV, or 14 to 27% of the species' change to the vacuum level. A line also depends on its structure: bonds 0.02 Å shorter moved one molecule's Hf 4f by 0.22 eV.", "substrate": {"about": "Its own lines are of a hole on one atom near the clean slab's middle, which is only 5 Å under its outermost atoms, moved by their initial-state shifts to the mean of that element's atoms there.", "binding_energy_eV": {"Hf 4f7/2": {"r²SCAN": 21.33, "HSE06": 21.31, "PBEsol": 20.97}, "O 1s": {"r²SCAN": 535.2, "HSE06": 535.2, "PBEsol": 535.35}}, "standard_deviation_of_those_atoms'_levels_in_r²SCAN_eV": {"Hf": 0.05, "O": 0.21}, "electronic_permittivity_in_the_slab's_middle_in_r²SCAN": 4.5, "change_of_the_vacuum_level_from_the_clean_face's_in_r²SCAN_eV": -0.11}, "lines": [{"line": "Zn 2p3/2", "atom": "Zn1", "which_is": "Zn, bonded to 2 O of the surface", "atoms_like_it_with_itself": 1, "bond_lengths_ang": {"surface O": [1.75, 1.79]}, "height_over_the_clean_face's_outermost_heavy_atom_ang": 0.2, "binding_energy_eV": {"r²SCAN": 1027.99, "HSE06": 1028.1, "PBEsol": 1027.85}, "shifts": [{"from": "free ZnEt2's Zn bonded to 2 C", "eV": {"r²SCAN": -0.43, "HSE06": -0.31, "PBEsol": -0.52}, "initial-state_part_in_r²SCAN_eV": 0.73, "final-state_part_in_r²SCAN_eV": -1.16}], "in_r²SCAN": {"bader_charge_without_and_with_the_hole_e": [1.15, 1.71], "species'_gain_of_bader_electrons_with_the_hole": 0.43, "correction_for_the_hole's_images_already_included_eV": 2.41}}, {"line": "O 1s", "atom": "O2", "which_is": "surface O bonded to 2 Hf, and to Zn of the species", "atoms_like_it_with_itself": 1, "bond_lengths_ang": {"Hf": [2.13, 2.18], "species Zn": [1.79]}, "height_over_the_clean_face's_outermost_heavy_atom_ang": -0.6, "binding_energy_eV": {"r²SCAN": 535.66, "HSE06": 535.66, "PBEsol": 535.82}, "shifts": [{"from": "the substrate's own line", "eV": {"r²SCAN": 0.46, "HSE06": 0.46, "PBEsol": 0.47}, "initial-state_part_in_r²SCAN_eV": 0.29, "final-state_part_in_r²SCAN_eV": 0.17}], "in_r²SCAN": {"bader_charge_without_and_with_the_hole_e": [-1.25, -0.76], "correction_for_the_hole's_images_already_included_eV": 2.35}}, {"line": "O 1s", "atom": "O3", "which_is": "surface O bonded to Hf, and to Zn of the species", "atoms_like_it_with_itself": 1, "bond_lengths_ang": {"Hf": [1.99], "species Zn": [1.75]}, "height_over_the_clean_face's_outermost_heavy_atom_ang": 0.1, "binding_energy_eV": {"r²SCAN": 534.56, "HSE06": 534.51, "PBEsol": 534.77}, "shifts": [{"from": "the substrate's own line", "eV": {"r²SCAN": -0.65, "HSE06": -0.69, "PBEsol": -0.58}, "initial-state_part_in_r²SCAN_eV": -0.71, "final-state_part_in_r²SCAN_eV": 0.06}], "in_r²SCAN": {"bader_charge_without_and_with_the_hole_e": [-1.16, -0.7], "correction_for_the_hole's_images_already_included_eV": 2.41}}], "agreement_of_the_functionals": {"shifts_whose_sign_they_agree_on": 3, "shifts_whose_sign_they_disagree_on": 0, "their_mean_span": "0.11 eV, or 21% of the shifts' mean size"}, "clean_face's_top_atoms'_binding_energies_in_r²SCAN_eV": ["O bonded to H and Hf, 0.0 Å deep: 535.96", "O bonded to H and 2 Hf, 0.6 Å deep: 536.22", "O bonded to 3 Hf, 1.3 Å deep: 534.75", "O bonded to 3 Hf, 1.2 Å deep: 535.15", "O bonded to 4 Hf, 2.8 Å deep: 535.51", "O bonded to 3 Hf, 2.0 Å deep: 534.75", "O bonded to 3 Hf, 1.7 Å deep: 535.11", "O bonded to 3 Hf, 3.2 Å deep: 535.19"], "structure": {"about": "In Å, with z along the outward normal. The atoms with lines are numbered, and the rest of the species and the slab's nearest atoms follow.", "cell_ang": [[11.87, 0.0, 0.0], [-4.945, 11.033, 0.0], [0.0, 0.0, 22.0]], "atoms": ["Zn1 0.00 0.00 0.00", "O2 -0.85 -1.38 -0.75", "O3 0.81 1.55 -0.09", "Hf 0.90 1.73 -2.07", "Hf -2.43 -0.52 -1.88", "Hf 0.30 -2.28 -2.37", "O -1.12 1.10 -2.01", "O -1.42 -1.39 -3.33", "O 2.99 1.28 -1.63", "O -0.92 -3.88 -1.93", "O -3.38 -2.40 -1.51", "O -0.26 3.53 -1.99", "O 1.25 -0.28 -2.77", "O 2.09 -2.28 -1.30"]}, "run_times": ["the ground state of a slab in VASP, in PBEsol and then r²SCAN and then HSE06, with its answer to a field (125 atoms): 3,185 s on 16 vCPUs (AMD EPYC).", "a core hole of a slab in VASP, in PBEsol and then r²SCAN and then HSE06, 3 runs (125 atoms): 1,892 to 2,544 s each on 16 vCPUs (Intel Xeon)."]}